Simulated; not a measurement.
{"formula": "C14H16CuN4O5", "space_group": "P-1", "property": "relaxed structure and formation energy", "method": {"name": "r²SCAN+rVV10", "program": "dft", "known_error": "On molecular and organic crystals with hydrogen in our tests, none with a Hubbard U, it put 14 formation energies 0.1 eV per atom below their measured enthalpies, and made volumes 5% too small, on average. Its competing phases and elements may have used any of our builds. Put on one zero, their energies agreed within 0.13 meV per atom in nine of ten, but about one magnetic run in fifty ended in another state."}, "notes": ["The hull is built from a list of measured and predicted phases of these elements, in the same method. Most of those were relaxed by a learned potential and then loosely by DFT, which in a few left the potential's cell as it was.", "In our tests the cohesive energies of 22 transition metals missed by 0.4 eV per atom on average, and a compound carries its elements' errors in proportion.", "The formation energy leaves out zero-point energy, which matters with so much hydrogen, and in our tests those of compounds rich in N–H bonds lay 0.06 to 0.19 eV per atom below their measured enthalpies.", "The cohesive energy is relative to free atoms, and not to free molecules.", "An organic compound can lie far above the hull and still keep, since its bonds change only over high barriers.", "The groups are judged by their atoms' distances, and leave out bonds to metals.", "A label such as N1 counts that element's sites, in the structure's order.", "The formation energy is relative to N₂ molecules, H₂ molecules, fcc Cu, graphite and O₂ molecules.", "Our list of phases has no other structure of this formula, so none was compared.", "r²SCAN binds monovalent Cu in oxides too weakly against divalent Cu and the metal, by about 0.1 eV for each Cu atom in our test against measurement. So it makes Cu₂O unstable against CuO and Cu, though the real one is stable.", "Without a U, the gap in r²SCAN+rVV10 of a compound with moments on an open d shell can be several times too narrow.", "r²SCAN+rVV10 can choose the wrong magnetic order, or give one to a crystal that really has none."], "caution": "Some of these results are doubtful; see the notes after them.", "structure": {"cell": {"a": 8.115, "b": 9.372, "c": 11.15, "alpha": 70.5, "beta": 82.18, "gamma": 79.93}, "sites": [["N", "2i", 0.1259, 0.3402, 0.1169], ["N", "2i", 0.1527, 0.0033, 0.7723], ["N", "2i", 0.1623, 0.5929, 0.0594], ["N", "2i", 0.278, 0.4064, 0.2448], ["H", "2i", 0.0209, 0.482, 0.6053], ["H", "2i", 0.0338, 0.3708, 0.0557], ["H", "2i", 0.1253, 0.2386, 0.1872], ["H", "2i", 0.1394, 0.2366, 0.7219], ["H", "2i", 0.1507, 0.5012, 0.7156], ["H", "2i", 0.1735, 0.7689, 0.8373], ["H", "2i", 0.2105, 0.2314, 0.9354], ["H", "2i", 0.2317, 0.5115, 0.5574], ["H", "2i", 0.2451, 0.9829, 0.109], ["H", "2i", 0.3343, 0.2797, 0.4782], ["H", "2i", 0.3813, 0.752, 0.2065], ["H", "2i", 0.4531, 0.1516, 0.2363], ["H", "2i", 0.4637, 0.7451, 0.6033], ["H", "2i", 0.4474, 0.9946, 0.6374], ["H", "2i", 0.4755, 0.96, 0.2383], ["H", "2i", 0.5135, 0.3263, 0.5289], ["Cu", "2i", 0.0626, 0.0073, 0.5959], ["C", "2i", 0.0712, 0.7104, 0.5712], ["C", "2i", 0.1204, 0.5398, 0.6166], ["C", "2i", 0.1636, 0.1302, 0.7988], ["C", "2i", 0.1785, 0.869, 0.8638], ["C", "2i", 0.1895, 0.4505, 0.1411], ["C", "2i", 0.2023, 0.1264, 0.9173], ["C", "2i", 0.212, 0.854, 0.9872], ["C", "2i", 0.2247, 0.987, 0.0136], ["C", "2i", 0.2328, 0.7001, 0.0823], ["C", "2i", 0.2853, 0.0219, 0.3724], ["C", "2i", 0.3234, 0.6677, 0.187], ["C", "2i", 0.3415, 0.5152, 0.2664], ["C", "2i", 0.4538, 0.0333, 0.2985], ["C", "2i", 0.4538, 0.3242, 0.4478], ["O", "2i", -0.0015, 0.7688, 0.4692], ["O", "2i", 0.1102, 0.7837, 0.6376], ["O", "2i", 0.1642, 0.015, 0.3143], ["O", "2i", 0.274, 0.0216, 0.4862], ["O", "2i", 0.4288, 0.4817, 0.3679]], "relaxed_in": "r²SCAN+rVV10", "before_relaxation": {"source": "a measured one from the Crystallography Open Database", "space_group": "P-1", "cell": {"a": 8.28, "b": 9.398, "c": 11.223, "alpha": 71.14, "beta": 81.58, "gamma": 79.24}, "sites": [["N", "2i", 0.1286, 0.3437, 0.1162], ["N", "2i", 0.1504, 0.0021, 0.7722], ["N", "2i", 0.1667, 0.594, 0.0543], ["N", "2i", 0.2824, 0.4115, 0.2372], ["H", "2i", 0.0313, 0.4938, 0.6051], ["H", "2i", 0.048, 0.368, 0.057], ["H", "2i", 0.132, 0.256, 0.181], ["H", "2i", 0.1383, 0.2229, 0.7372], ["H", "2i", 0.1492, 0.5114, 0.6988], ["H", "2i", 0.1755, 0.7785, 0.8405], ["H", "2i", 0.209, 0.2152, 0.9309], ["H", "2i", 0.2196, 0.5153, 0.5574], ["H", "2i", 0.2496, 0.9812, 0.0904], ["H", "2i", 0.3531, 0.293, 0.4533], ["H", "2i", 0.378, 0.746, 0.1898], ["H", "2i", 0.4471, 0.1179, 0.2345], ["H", "2i", 0.4595, 0.7264, 0.6067], ["H", "2i", 0.471, 0.9812, 0.638], ["H", "2i", 0.4773, 0.9363, 0.272], ["H", "2i", 0.4954, 0.3312, 0.5153], ["Cu", "2i", 0.0606, 0.0076, 0.5984], ["C", "2i", 0.0725, 0.7132, 0.567], ["C", "2i", 0.1225, 0.5437, 0.6109], ["C", "2i", 0.1598, 0.1272, 0.7999], ["C", "2i", 0.1792, 0.8682, 0.8611], ["C", "2i", 0.1944, 0.4544, 0.1363], ["C", "2i", 0.1993, 0.1237, 0.9154], ["C", "2i", 0.2141, 0.8535, 0.982], ["C", "2i", 0.225, 0.9857, 0.009], ["C", "2i", 0.2379, 0.7003, 0.0758], ["C", "2i", 0.2804, 0.0188, 0.3756], ["C", "2i", 0.329, 0.6699, 0.1755], ["C", "2i", 0.3459, 0.5201, 0.2553], ["C", "2i", 0.4478, 0.0234, 0.305], ["C", "2i", 0.4573, 0.3344, 0.4357], ["O", "2i", 0.0028, 0.7712, 0.467], ["O", "2i", 0.1061, 0.7859, 0.6345], ["O", "2i", 0.164, 0.0134, 0.3175], ["O", "2i", 0.2663, 0.0214, 0.4877], ["O", "2i", 0.432, 0.49, 0.3548]]}}, "values": {"formation_energy_eV_per_atom": -0.311, "energy_above_hull_meV_per_atom": 190, "cohesive_energy_eV_per_atom": 4.88, "band_gap_eV": 1.42, "gap_is_direct": false, "least_direct_gap_eV": 1.45, "density_g_per_cm3": 1.63, "volume_Å3_per_atom": 9.8, "magnetic_order": "antiferromagnetic", "kind_of_order_is_decided_in_this_method": true, "net_moment_μB_per_formula_unit": 0.0, "covalent_groups_of_non_metals_per_formula_unit": {"C10H10N4O": 1, "C2H3O2": 2}, "dimensions_of_bonding": 0, "is_polar": false, "nearest_neighbours_Å": {"N–H": 1.01, "H–C": 1.08, "C–O": 1.26, "N–C": 1.32, "C–C": 1.38, "Cu–O": 1.96}, "neighbours": {"N1": "2 H at 1.01 and 1.02 Å (117° apart) and 1 C at 1.35 Å", "N2": "2 C at 1.33 and 1.34 Å (119° apart) and 1 Cu at 2.18 Å", "N3 and N4": "2 C at 1.32 to 1.35 Å (116° apart)", "H1, H4, H5, H6, H7, H8, H9, H10, H11, H12, H13, H14, H15 and H16": "1 C at 1.08 to 1.09 Å", "H2": "1 N at 1.02 Å, facing 1 N at 2.09 Å (N–H···N 173°)", "H3": "1 N at 1.01 Å, facing 1 O at 2.10 Å (N–H···O 169°)", "Cu": "4 O (1 at 1.96, 2 at 1.97 and 1 at 1.98 Å), 1 N at 2.18 Å and 1 Cu at 2.54 Å [CuO₄N square pyramid]", "C1 and C10": "2 O at 1.26 to 1.27 Å (125° apart) and 1 C at 1.50 Å", "C2 and C13": "3 H at 1.09 Å and 1 C at 1.50 Å", "C3 and C4": "1 H at 1.08 Å, 1 N at 1.33 to 1.34 Å and 1 C at 1.39 Å (N–C–C 122 to 123°)", "C5": "3 N (1 at 1.34 and 2 at 1.35 Å)", "C6, C8 and C11": "1 H at 1.08 to 1.09 Å and 2 C at 1.38 to 1.40 Å (C–C–C 116 to 119°)", "C7": "3 C (1 at 1.39, 1 at 1.40 and 1 at 1.47 Å)", "C9": "1 N at 1.35 Å and 2 C at 1.38 and 1.47 Å", "C12": "1 N at 1.32 Å, 1 O at 1.34 Å and 1 C at 1.40 Å", "C14": "3 H at 1.09 Å and 1 O at 1.44 Å", "O1, O2, O3 and O4": "1 C at 1.26 to 1.27 Å and 1 Cu at 1.96 to 1.98 Å (C–O–Cu 119 to 124°)", "O5": "2 C at 1.34 and 1.44 Å (117° apart)"}, "lowest_mixture_of_other_formulas": [{"formula": "C", "share_of_atoms": 0.312}, {"formula": "NH4CH2O2N", "space_group": "Ibam", "share_of_atoms": 0.275, "formation_energy_eV_per_atom": -0.731, "structure_is_from": "the Materials Project"}, {"formula": "(NH4)2CO3·H2O", "space_group": "Pnma", "share_of_atoms": 0.212, "formation_energy_eV_per_atom": -0.855, "structure_is_from": "OQMD"}, {"formula": "NH3·H2O", "space_group": "Pbca", "share_of_atoms": 0.175, "formation_energy_eV_per_atom": -0.675}, {"formula": "Cu", "share_of_atoms": 0.025}], "energy_above_that_mixture_meV_per_atom": 190}, "measured": ["Measured at 173 K: a = 8.280 Å, b = 9.398 Å, c = 11.223 Å, α = 71.14°, β = 81.58° and γ = 79.24° (Dalton transactions, 2006; COD 7006760). The relaxed volume is 3.0% smaller. In the measured cell, the relaxed fractional coordinates put every atom but H within 0.15 Å of its measured place, and every H within 0.38 Å. A measured place of H is often rough, above all where it was found with X-rays, which hardly see H and put it too near the atom that it is bonded to."], "notes_on_the_results": {"notes": ["DFT reaches this structure both by itself and after a learned potential has taken the relaxation's first steps. No distortion of lower symmetry was looked for, except any that an order of spins or orbitals brings, so the crystal may be unstable against one.", "Some of its opposed spins lie within one molecule or ion, so they may only be paired there, with no long-range order.", "The strongest bonds, judged by their lengths, form separate Cu₂C₂₈O₁₀N₈H₃₂ groups, and the shortest contact between those is N–H at 2.09 Å. Between atoms other than H it is N–O at 3.10 Å.", "The band gap is indirect, from the zone-boundary point k = (0.5, 0.5, 0) to the zone-boundary point k = (0, 0, 0.5). The least direct gap lies at the zone-boundary point k = (0.5, 0, 0). Here k is in the reciprocal axes of the conventional cell."]}, "run_times": {"relaxation_and_ground_state": ["The learned potential PET-MAD, first guess at the structure, which DFT may not use (80 atoms): 78 s on 4 vCPUs (AMD EPYC).", "r²SCAN+rVV10 single point, 27 runs: from 11 s (80 atoms, 18 k-points, spin-polarised, light settings) to 1.8 min (80 atoms, 64 k-points, spin-polarised) on 16 vCPUs, summing to 18 min.", "r²SCAN+rVV10 relaxation, 6 runs (80 atoms, spin-polarised): from 21 s (18 k-points, 2 steps) to 3.0 min (60 k-points, 2 steps) on 16 vCPUs, summing to 10 min.", "r²SCAN+rVV10 single point with band energies, 2 runs (80 atoms, 60 k-points, spin-polarised): 3.2 min (bands at 43 k-points) and 4.6 min (bands at 70 k-points) on 16 vCPUs (Intel Xeon).", "Together these used 9.7 vCPU-hours."]}}